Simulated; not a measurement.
{"material": "amorphous As₃₂Sb₃₁Te₃₇", "family": "infrared chalcogenide glasses", "design": {"base": "As", "second": "Te", "second_percent": 37, "third": "Sb", "third_percent": 31, "fourth": null, "fourth_percent": 0}, "nominal_atomic_percent": {"As": 32.0, "Sb": 31.0, "Te": 37.0}, "method": "One cell of this glass, which learned potentials quenched from the melt and DFT then relaxed. One cell's values scatter about the glass's. The melts were cooled under a load, which was chosen to bring six trial glasses near their measured densities. So fast a quench leaves more disorder than a real glass has, and the composition may really crystallise or unmix. VASP then calculated the cells in r²SCAN+rVV10 at one k-point, without spin. A cell counts as relaxed if no force is over 0.15 eV/Å. A learned potential proposes how the ions follow a strain or a field, and directions in which it slides are pinned. That can leave one cell's modulus a fifth too high. The moduli are Voigt's averages, an upper bound. Neighbours are counted within 0.4 Å of the sum of their covalent radii but not across four-membered rings, and their means are over the atoms. The mean bond length averages each kind of bond's median. The formation energy is from the elements' crystals and molecules, whose runs had their own cutoff and k-meshes, with no correction. The electrons' responses are plain r²SCAN's. The spectrum is of independent electrons on a finer mesh, with the empty bands raised by HSE06's shift. Tauc's line is fitted where α is 100,000 to 400,000 per cm. The index is at 1550 nm, from that spectrum alone. The index leaves out the defects' absorption, below the Tauc gap or under 0.25 eV in r²SCAN. A nearly gapless cell's index can be a fifth from the others'.", "check_against_measurements": {"summary": "Against measurements on chalcogenide films and glasses, this method's mean error, and its root-mean-square error in a change, were: density 3% low and 4% (32 cases, and 1 with no value); Young's modulus 14% low and 20% (32 cases); index 7% high and 11% (18 cases); dielectric constant κ 4% high and 24% (8 cases, and 2 with no value); Tauc gap 22% low and 29% (27 cases). Over amorphous materials of all sorts, they were 1% high and 2% for 50 bond lengths, and 1% high and 13% for 53 coordination numbers. Between like materials the Tauc gap did no better than predicting no change. There were too few cases to judge dielectric constant κ. No formation energy or thermal conductivity was compared.", "properties": {"density": {"bar": "met", "least_change_taken_as_resolved": "10%"}, "Young's modulus": {"bar": "missed, with an error in a change of 20%, against a bar of 13% and 44% for predicting no change", "least_change_taken_as_resolved": "22%"}, "refractive index": {"bar": "missed, with an error in a change of 11%, against a bar of 3.5% and 22% for predicting no change", "least_change_taken_as_resolved": "13%"}, "mean bond length": {"bar": "missed, with an error in a change of 2.7% among films, against a bar of 2% and 22% for predicting no change", "least_change_taken_as_resolved": "4%"}, "mean coordination number": {"bar": "missed, with an error in a change of 13% (15% among films), against a bar of 10% and 69% for predicting no change", "least_change_taken_as_resolved": "17%"}}, "failed": {"Tauc gap, between like materials": "an error in a change of 29%, against a bar of 9% and 24% for predicting no change"}}, "atoms_in_the_cell": {"As": 31, "Sb": 31, "Te": 36}, "density_g_per_cm3": 5.696, "youngs_modulus_gpa": 22.346, "mean_coordination": 2.857, "mean_bond_length_angstrom": 2.756, "formation_energy_ev_per_atom": 0.068, "refractive_index": 5.337, "tauc_gap_ev": 0.437, "bulk_modulus_gpa": 21.583, "shear_modulus_gpa": 8.417, "hse06_gap_between_levels_at_gamma_ev": 0.5, "failures": ["It gave no response to a field. Its gap in r²SCAN is under 0.25 eV, which is too narrow for a finite field."], "structure_from_the_learned_potential": {"cubic_cell_side_angstrom": 14.421, "positions_angstrom": {"As": [[7.496, 6.864, 11.115], [8.557, 5.581, 13.023], [5.263, 5.554, 0.255], [6.328, 5.361, 2.483], [1.032, 12.979, 4.911], [8.811, 1.996, 7.845], [0.522, 1.499, 14.197], [9.86, 5.724, 6.336], [10.278, 4.279, 11.748], [0.569, 14.263, 12.375], [6.127, 3.855, 9.372], [12.561, 11.207, 11.087], [8.046, 6.833, 7.498], [6.075, 7.886, 14.288], [8.731, 5.562, 9.46], [12.833, 12.414, 6.848], [4.471, 8.789, 1.518], [13.45, 11.502, 4.641], [6.317, 1.15, 0.573], [5.465, 5.398, 11.196], [0.349, 3.777, 3.206], [5.767, 0.24, 8.516], [10.579, 10.614, 9.679], [1.798, 1.849, 3.801], [12.004, 10.29, 7.691], [6.557, 4.143, 13.068], [14.304, 0.744, 4.872], [14.243, 4.776, 5.462], [0.857, 12.147, 7.257], [11.567, 7.424, 6.548], [6.393, 14.208, 12.923]], "Sb": [[14.377, 8.7, 9.033], [5.311, 14.032, 5.937], [4.048, 2.584, 0.636], [3.747, 13.76, 12.637], [9.806, 11.399, 2.795], [11.349, 12.224, 13.287], [5.925, 5.253, 6.996], [6.44, 9.984, 7.341], [2.198, 5.835, 6.218], [4.078, 12.943, 9.733], [3.999, 2.173, 9.019], [4.397, 9.231, 11.061], [13.334, 7.164, 4.502], [9.179, 4.596, 3.916], [9.921, 14.054, 7.009], [0.726, 3.839, 12.888], [0.432, 1.981, 7.206], [0.507, 6.863, 0.638], [2.528, 0.267, 1.496], [11.801, 3.931, 1.427], [10.031, 8.393, 13.726], [12.365, 0.613, 11.721], [7.656, 1.541, 10.313], [4.064, 11.552, 6.735], [4.608, 7.091, 3.647], [6.141, 10.442, 2.907], [0.684, 6.533, 10.771], [7.021, 12.072, 0.051], [11.086, 3.492, 7.539], [1.254, 10.016, 13.374], [12.905, 6.026, 8.719]], "Te": [[3.338, 2.673, 12.235], [9.316, 13.029, 9.591], [4.718, 7.901, 8.336], [9.141, 3.146, 1.304], [12.382, 1.233, 0.211], [0.857, 9.327, 1.843], [11.657, 10.111, 0.932], [3.587, 10.891, 4.041], [12.15, 5.254, 13.383], [2.187, 4.998, 8.951], [6.954, 8.428, 4.803], [8.173, 8.131, 1.418], [10.771, 7.146, 10.173], [1.142, 8.538, 6.465], [7.188, 2.768, 5.844], [9.069, 13.635, 1.241], [12.258, 0.854, 8.5], [1.354, 14.224, 8.813], [5.257, 13.806, 2.244], [2.008, 10.576, 10.36], [9.569, 1.834, 12.463], [6.287, 11.205, 10.221], [11.126, 2.669, 4.785], [4.04, 11.057, 13.612], [13.022, 8.847, 12.18], [10.191, 9.768, 5.849], [11.077, 6.557, 2.725], [11.887, 13.187, 3.358], [13.718, 2.88, 10.647], [7.715, 12.579, 5.512], [2.578, 7.196, 13.089], [8.816, 10.714, 12.511], [14.293, 12.516, 14.188], [2.271, 5.215, 2.148], [3.25, 2.617, 6.316], [5.17, 3.232, 3.424]]}}, "structure_relaxed_by_dft": {"cubic_cell_side_angstrom": 14.607, "positions_angstrom": {"As": [[7.481, 6.986, 11.193], [8.603, 5.782, 13.124], [5.307, 5.623, 0.204], [6.442, 5.418, 2.43], [1.019, 13.156, 4.974], [8.948, 2.221, 7.87], [0.369, 1.605, 14.444], [10.16, 5.795, 6.408], [10.395, 4.461, 11.909], [0.478, 14.509, 12.66], [6.242, 3.828, 9.468], [12.598, 11.526, 11.316], [8.272, 6.857, 7.542], [6.224, 7.935, 14.501], [8.941, 5.791, 9.62], [12.895, 12.559, 6.884], [4.62, 8.858, 1.544], [13.599, 11.661, 4.663], [6.226, 1.3, 0.591], [5.526, 5.414, 11.262], [0.254, 3.816, 3.186], [6.062, 0.12, 8.661], [10.624, 10.935, 9.871], [1.77, 1.923, 3.808], [12.093, 10.465, 7.919], [6.665, 4.244, 13.203], [14.498, 0.76, 4.958], [14.362, 4.699, 5.496], [0.735, 12.301, 7.288], [11.89, 7.533, 6.72], [6.534, 14.444, 13.158]], "Sb": [[0.037, 8.692, 9.235], [5.574, 13.916, 6.088], [3.881, 2.662, 0.563], [3.97, 13.812, 12.704], [9.92, 11.705, 2.923], [11.287, 12.379, 13.535], [6.145, 5.201, 7.104], [6.553, 9.937, 7.426], [2.16, 5.79, 6.186], [4.315, 13.008, 9.842], [4.226, 2.053, 9.098], [4.501, 9.244, 11.109], [13.537, 7.129, 4.616], [9.266, 4.705, 3.978], [10.164, 14.512, 7.133], [0.594, 3.928, 13.047], [0.577, 1.92, 7.316], [0.472, 7.075, 0.62], [2.319, 0.379, 1.583], [11.912, 4.042, 1.392], [10.144, 8.564, 13.905], [12.516, 0.619, 11.909], [7.927, 1.681, 10.314], [4.134, 11.495, 6.843], [4.71, 7.12, 3.62], [6.31, 10.44, 3.0], [0.845, 6.413, 10.865], [6.962, 12.467, 0.317], [11.29, 3.567, 7.586], [1.288, 10.314, 13.504], [13.08, 6.135, 8.932]], "Te": [[3.188, 2.711, 12.402], [9.199, 13.213, 9.503], [4.855, 7.804, 8.512], [9.203, 3.341, 1.325], [12.397, 1.332, 0.258], [0.856, 9.575, 1.753], [11.765, 10.35, 0.894], [3.756, 11.034, 4.075], [12.248, 5.45, 13.561], [2.254, 4.907, 8.93], [7.046, 8.388, 4.872], [8.345, 8.082, 1.444], [10.934, 7.425, 10.276], [1.28, 8.475, 6.601], [7.185, 2.816, 5.658], [9.12, 13.971, 1.455], [12.499, 0.671, 8.716], [1.397, 14.253, 8.892], [5.202, 14.131, 2.306], [2.173, 10.683, 10.384], [9.671, 2.084, 12.689], [6.447, 11.161, 10.279], [11.166, 2.653, 4.834], [4.197, 11.178, 13.734], [13.258, 9.113, 12.182], [10.413, 9.824, 5.997], [11.244, 6.638, 2.913], [12.1, 13.402, 3.395], [13.764, 2.906, 10.828], [7.986, 12.434, 5.626], [2.537, 7.45, 13.269], [8.744, 10.836, 12.889], [14.33, 12.722, 14.446], [2.122, 5.437, 2.257], [3.365, 2.411, 6.41], [5.331, 3.239, 3.392]]}}, "run_times": ["melt and quench on a learned NEP in LAMMPS, and an anneal on PET-MAD-S 1.6, 6 runs (98 to 101 atoms): 1,056 to 2,069 s each on 4 vCPUs (AMD EPYC).", "r²SCAN+rVV10 relaxation in VASP, 6 runs (98 to 101 atoms): 627 to 1,814 s each on 16 vCPUs (AMD EPYC, Intel Xeon).", "r²SCAN response to a field in VASP, with no result, 2 runs: 103 to 107 s each on 16 vCPUs (AMD EPYC).", "r²SCAN+rVV10 elastic constants in VASP, 6 runs (98 to 101 atoms): 729 to 1,518 s each on 16 vCPUs (AMD EPYC).", "HSE06 levels in VASP, 4 runs (98 to 99 atoms): 177 to 212 s each on 16 vCPUs (AMD EPYC, Intel Xeon).", "r²SCAN optical spectrum in VASP, 4 runs (98 to 99 atoms): 559 to 1,339 s each on 16 vCPUs (AMD EPYC).", "r²SCAN response to a field in VASP, 2 runs (98 to 99 atoms): 2,437 to 3,815 s each on 16 vCPUs (AMD EPYC).", "r²SCAN+rVV10 force constants in VASP, 2 runs (98 to 99 atoms): 675 to 1,941 s each on 16 vCPUs (AMD EPYC)."]}